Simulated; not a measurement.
{"formula": "ZnO", "space_group": "P6_3mc", "property": "relaxed structure and ground state", "method": {"name": "r²SCAN+D4", "program": "dft", "in_general": "The crystal is relaxed with density functional theory in a plane-wave PAW code, using r²SCAN+D4, with spin. That is r²SCAN, a meta-GGA functional, with the D4 correction for dispersion forces. DFT starts from a learned potential's guess (PET-MAD or PET-OMat) where that lies near the starting structure, and from the starting structure too where the guess goes far. A few collinear magnetic orders are tried wherever a moment survives, and the relaxation keeps the starting symmetry unless such an order lowers it. All this is at 0 K, for perfectly ordered crystals, without zero-point energy, spin–orbit coupling or a Hubbard U. D4 adds an attraction between pairs of atoms, whose strength goes by their elements, their numbers of neighbours and their estimated charges, and a term for triples. For many elements the pairs' strength can change abruptly with the number of neighbours, which put steps of up to 40 meV per atom in the energies of their measured crystals as we scaled the cells. Such steps turned up with Be, Na, Mg, K, Ca, Cr, Mn, Fe, Co, Ni, Rb, Sr, Tc, Ru, Pd, In, Sn, Cs, Ba, Eu, Re, Os, Tl and Pb, though seldom with some of them. Smaller ones, of up to about 7 meV per atom, also turned up with some of the other elements, most often Mo and W."}, "structure": {"cell": {"a": 3.227, "c": 5.193}, "sites": [["Zn", "2b", "1/3", "2/3", 0], ["O", "2b", "1/3", "2/3", 0.38]], "relaxed_in": "r²SCAN+D4", "starting_structure": "a measured one from the Crystallography Open Database", "before_relaxation": {"space_group": "P6_3mc", "cell": {"a": 3.249, "c": 5.206}, "sites": [["Zn", "2b", "1/3", "2/3", 0], ["O", "2b", "1/3", "2/3", 0.379]]}}, "values": {"volume_Å3_per_atom": 11.7, "density_g_per_cm3": 5.77, "formation_energy_eV_per_atom": -1.669, "band_gap_eV": 1.25, "least_direct_gap_eV": 1.25, "magnetic_order": "none"}, "measured": ["Measured at 298 K: a = 3.249 Å and c = 5.206 Å (Schreyer et al., Journal of Applied Crystallography, 2014; COD 2300450). The relaxed volume is 1.6% smaller. In the measured cell, the relaxed fractional coordinates put every atom within 0.01 Å of its measured place."], "notes_on_the_results": {"notes": ["Relaxed ZnO: space group P6_3mc, 4 atoms in the primitive cell, 11.70 Å³ per atom, 5.77 g/cm³", "Neighbours: Zn has 4 O (3 at 1.96 and 1 at 1.97 Å) [ZnO₄ tetrahedron]. O has 4 Zn (3 at 1.96 and 1 at 1.97 Å). The shortest Zn–Zn distance is 3.20 Å.", "Formation energy: −1.669 eV per atom, from hcp Zn (space group P6_3/mmc) and O₂ molecules.", "Magnetism: no moments survive from a start with parallel spins.", "Band gap (r²SCAN+D4): 1.25 eV, direct, at Γ."]}, "run_times": {"this_calculation": ["r²SCAN+D4 single point, 2 runs (4 atoms): 3 s (1,008 k-points) and 5 s (245 k-points, spin-polarised) on 4 vCPUs (Intel Xeon).", "r²SCAN+D4 relaxation (4 atoms, 245 k-points, 4 steps): 5 s on 4 vCPUs (Intel Xeon).", "r²SCAN+D4 single point with band energies, 2 runs (4 atoms, 245 k-points): 2 s (bands at 3 k-points) and 4 s (bands at 125 k-points) on 4 vCPUs (Intel Xeon).", "Together these used 76 vCPU-seconds."]}}